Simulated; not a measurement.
{"formula": "NiSbSe", "space_group": "Pmn2_1", "property": "plasma frequency and Fermi velocity", "method": {"name": "r²SCAN", "program": "The DFT code and BoltzTraP2 26.3.1", "known_error": "In our tests on 28 metals, its plasma frequencies missed the measured ones by 13% in the median and were mostly too high, most of all in the magnets Fe and FeSn, at 1.7 and 2.6 times the measured."}, "notes": ["BoltzTraP2 interpolated the bands from 744 irreducible k-points. The sums over the Fermi surface are at 300 K, without spin–orbit coupling. The plasma frequency is Drude's, unscreened. All electrons are taken to have one mean free path λ, which isn't calculated. Correlations that make electrons heavier are left out.", "These are the figures of the magnetic order that is given, and can change much with that order."], "caution": "The crystal's structure or ground state is in some doubt; see the notes after the results.", "values": {"plasma_frequency_eV": 3.89, "rms_fermi_velocity_1e5_m_per_s": 4.71, "resistivity_times_mean_free_path_1e-16_ohm_m2": 16.4, "lowest_plasma_frequency_eV": 3.54, "highest_plasma_frequency_eV": 4.13, "resistivity_times_mean_free_path_along_best_axis_1e-16_ohm_m2": 14.7, "resistivity_times_mean_free_path_along_worst_axis_1e-16_ohm_m2": 19.3, "spin_polarisation_of_current_percent": 5}, "structure": {"cell": {"a": 3.799, "b": 5.078, "c": 6.083}, "sites": [["Ni", "2a", 0, 0.2354, 0], ["Sb", "2a", 0, 0.4673, 0.3699], ["Se", "2a", 0, 0.0397, 0.6338]], "relaxed_in": "r²SCAN", "starting_structure": "a calculated one from the Alexandria database"}, "ground_state": {"method": "r²SCAN", "program": "dft", "energy_above_hull_meV_per_atom": 0, "magnetic_order": "ferromagnetic", "kind_of_order_is_decided_in_this_method": false}, "notes_on_the_results": {"notes": ["The plasma frequency is 4.13 eV along c, 3.98 along a and 3.54 along b, with a root mean square of 3.89.", "The resistivity times λ is 14.7 × 10⁻¹⁶ Ω m² along c, 15.8 along a and 19.3 along b, with a harmonic mean of 16.4.", "The mean plasma frequency is 2.82 eV for the majority spin and 2.68 eV for the minority spin, which add in squares. In these sums the two spins have 0.25 and 0.26 states per eV and atom, with root-mean-square velocities of 4.93 and 4.50 × 10⁵ m/s. With one relaxation time, the current's spin polarisation is 5%, in favour of the majority spin.", "The remaining notes are on the crystal's structure and ground state.", "The magnetic order is undecided, since the lowest states are too close to rank with confidence. DFT often gives a metal weak moments that the real one lacks, so this one's may not be real."]}, "run_times": {"this_property": ["r²SCAN single point with band energies, 5 runs (6 atoms, 756 k-points, spin-polarised): from 20 s (bands at 120 k-points) to 34 s (bands at 320 k-points) on 16 vCPUs (AMD EPYC), summing to 2.2 min.", "BoltzTraP2, band interpolation and Boltzmann transport, 3 runs (6 atoms): from 8 s (10 bands, 744 irreducible k-points) to 11 s (10 bands, 295 irreducible k-points) on 4 vCPUs (AMD EPYC), summing to 29 s.", "Together these used 38 vCPU-minutes."]}}